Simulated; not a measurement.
{"formula": "GaSe", "space_group": "P-6m2", "property": "lattice thermal conductivity", "of": {"temperature_K": 600}, "method": {"name": "the phonons' Boltzmann equation with three-phonon, four-phonon and isotope scattering, and wave-like tunnelling between branches, on forces from r²SCAN+rVV10", "program": "The DFT code, phono3py 4.13 and FourPhonon 1.3, with our own scripts for the force constants", "known_error": "In our test of r²SCAN+rVV10 near 300 K on 14 crystals of layers or chains, and none of molecules, it was typically a factor of 1.4 from the measured value, and mostly too high."}, "notes": ["The conductivity is a mean over directions, for the perfect lattice as it is at 0 K, whether or not that survives to this temperature.", "The force constants were fitted to the forces in 108 randomly displaced supercells, with Born charges found by perturbation theory with r²SCAN.", "Across weak bonds the value is the least sure: in three layered crystals, other random supercells moved it by 11 to 24%, and the ratio of the best direction to the worst by up to 37%.", "The strongest bonds set the cubic forces' share, which says little of a loosely held atom.", "The carriers' medians are weighted by the heat that each mode carries, and that of the free path needn't be the product of the other two. These medians follow whichever modes still carry the heat, so more scattering can raise them.", "The carriers' speed along a direction is only its part that way, and the figures that name no direction are of the mean.", "Branches are counted from the lowest at each wavevector.", "The phonons' mesh has 1,445 wavevectors, and a listed mode's share of the heat is that of all its equivalent wavevectors together. The modes nearest Γ also stand for the longer waves that the mesh misses, so their shares, and those of the lowest frequencies, depend on the mesh. The four-phonon rates are sampled at random, so the lifetime and share of a mode that is scattered mostly that way can be far off.", "Tunnelling between branches is in the conductivity, and is left out of the shares of the heat and of the medians.", "The grains' walls are taken to scatter every phonon. The values by axis within one grain have the bulk crystal's tunnelling.", "An element's sites are numbered in the order in which the structure lists them.", "Wavevectors q are in the reciprocal axes of the conventional cell.", "The remaining notes are on the crystal's structure and ground state.", "The gap in r²SCAN+rVV10 is typically 20 to 30% too narrow, by our tests."], "structure": {"cell": {"a": 3.755, "c": 16.06}, "sites": [["Ga", "2g", 0, 0, 0.0757], ["Ga", "2h", "1/3", "2/3", 0.4243], ["Se", "2g", 0, 0, 0.3523], ["Se", "2i", "2/3", "1/3", 0.1478]], "relaxed_in": "r²SCAN+rVV10", "starting_structure": "a measured one from the Crystallography Open Database"}, "values": {"conductivity_W_per_m_K": 8.0, "conductivity_by_axis_W_per_m_K": {"a": 12, "b": 12, "c": 0.83}, "isotopically_pure_conductivity_W_per_m_K": 8.2, "conductivity_in_100_nm_grains_W_per_m_K": 4.7, "conductivity_by_axis_within_one_100_nm_grain_W_per_m_K": {"a": 6.9, "b": 6.9, "c": 0.49}, "frequency_below_which_heat_is_carried_in_100_nm_grains_cm-1": {"50%": 63, "90%": 107}, "percent_of_heat_by_the_lowest_three_branches_in_100_nm_grains": 34, "lattice_thermal_diffusivity_mm2_per_s": 4.8, "isochoric_heat_capacity_MJ_per_m3_K": 1.66, "heat_carriers": {"median_free_path_nm": 63, "median_speed_km_per_s": 2.2, "median_lifetime_ps": 22, "percent_of_heat_capacity_that_carries_half_the_heat": 2.1}, "heat_carriers_along_the_best_direction": {"median_speed_km_per_s": 1.9, "median_lifetime_ps": 22, "percent_of_heat_capacity_that_carries_half_the_heat": 1.4}, "heat_carriers_along_the_worst_direction": {"median_speed_km_per_s": 1.2, "median_lifetime_ps": 38, "percent_of_heat_capacity_that_carries_half_the_heat": 0.18}, "frequency_below_which_heat_is_carried_cm-1": {"50%": 49, "90%": 102}, "percent_of_heat_by_frequency_cm-1": {"0 to 20": 12, "20 to 40": 22, "40 to 60": 29, "60 to 80": 17, "80 to 100": 9, "100 to 120": 9, "over 120": 2}, "percent_of_heat_by_branch": {"1": 11, "2": 15, "3": 13, "4": 17, "5": 16, "6": 10, "7 to 24": 19}, "modes_that_carry_the_most_heat": [{"branch": 2, "at": "q = (1/17, 0, 0)", "equivalent_wavevectors": 6, "frequency_cm-1": 17, "speed_km_per_s": 2.6, "lifetime_ps": 260, "percent_of_heat": 4.1}, {"branch": 4, "at": "q = (1/17, 0, 1/5)", "equivalent_wavevectors": 12, "frequency_cm-1": 28, "speed_km_per_s": 4.3, "lifetime_ps": 61, "percent_of_heat": 4.1}, {"branch": 4, "at": "q = (1/17, 0, 0)", "equivalent_wavevectors": 6, "frequency_cm-1": 27, "speed_km_per_s": 4.4, "lifetime_ps": 78, "percent_of_heat": 3.4}, {"branch": 2, "at": "q = (1/17, 0, 1/5)", "equivalent_wavevectors": 12, "frequency_cm-1": 18, "speed_km_per_s": 2.5, "lifetime_ps": 130, "percent_of_heat": 3.1}, {"branch": 5, "at": "q = (1/17, 1/17, 1/5)", "equivalent_wavevectors": 12, "frequency_cm-1": 45, "speed_km_per_s": 3.8, "lifetime_ps": 48, "percent_of_heat": 2.0}, {"branch": 5, "at": "q = (1/17, 0, 2/5)", "equivalent_wavevectors": 12, "frequency_cm-1": 30, "speed_km_per_s": 3.8, "lifetime_ps": 38, "percent_of_heat": 1.8}, {"branch": 3, "at": "q = (2/17, 1/17, 1/5)", "equivalent_wavevectors": 24, "frequency_cm-1": 43, "speed_km_per_s": 2.4, "lifetime_ps": 54, "percent_of_heat": 1.6}, {"branch": 5, "at": "q = (1/17, 1/17, 0)", "equivalent_wavevectors": 6, "frequency_cm-1": 45, "speed_km_per_s": 3.8, "lifetime_ps": 56, "percent_of_heat": 1.3}], "heat_capacity_weighted_anharmonic_linewidth_percent_of_frequency": 1.7, "cubic_forces_at_classical_thermal_displacements_percent_of_harmonic": 24, "four_phonon_percent_of_heat_carrying_phonons_scattering": 17, "tunnelling_percent_of_conductivity": 1}, "ground_state": {"method": "r²SCAN+rVV10", "program": "dft", "energy_above_hull_meV_per_atom": 0, "magnetic_order": "none"}, "notes_on_the_results": {"notes": ["The conductivity would be 26% higher without four-phonon scattering, and 11% lower in the relaxation-time approximation.", "Our own correction for the longest sound waves, which phono3py's mesh samples poorly, gives 8% of the conductivity.", "By the fitted force constants, the lowest optical mode at Γ is 19 cm⁻¹, moving the atoms mostly perpendicular to c, with 52% of its kinetic energy on Se (26% on Se2 and 26% on Se1) and 48% on Ga (24% on Ga2 and 24% on Ga1); and the lowest mode of the waves that double the cell, at A, is 13 cm⁻¹, moving the atoms mostly perpendicular to c, with 53% of its kinetic energy on Se (52% on Se1) and 47% on Ga (47% on Ga2). Under 40 cm⁻¹ the fit can be off by tens of cm⁻¹, and can hide a weak instability.", "A separate calculation of its harmonic spectrum, by frozen waves, found no imaginary mode at its own wavevectors."]}, "run_times": {"this_property": ["Drawing of randomly displaced supercells: 1 s on 4 vCPUs (AMD EPYC).", "r²SCAN+rVV10 single point, 88 runs: from 7 s (32 atoms, 10 k-points) to 33 s (40 atoms, 24 k-points) on 16 vCPUs, summing to 19 min.", "r²SCAN+rVV10 single point, 24 runs (24 atoms): from 18 s (9 k-points) to 26 s (10 k-points) on 4 vCPUs (AMD EPYC), summing to 9.3 min.", "r²SCAN DFPT permittivity and Born charges with their ground state (8 atoms, 128 k-points, 432-point k-mesh for the density and further k-points of its own for the field's response): 27 s on 16 vCPUs (AMD EPYC).", "phono3py and FourPhonon, phonon Boltzmann transport with three-phonon scattering and randomly sampled four-phonon processes, after a fit of force constants to given forces (8 atoms, 1,445 three-phonon q-points): 2.8 min on 16 vCPUs (AMD EPYC).", "Together these used 6.5 vCPU-hours."]}}